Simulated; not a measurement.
{"formula": "Mg5NiAg4", "space_group": "P4/mmm", "property": "plasma frequency and Fermi velocity", "method": {"name": "r²SCAN", "program": "The DFT code and BoltzTraP2 26.3.1", "known_error": "In our tests on 28 metals, its plasma frequencies missed the measured ones by 13% in the median and were mostly too high, most of all in the magnets Fe and FeSn, at 1.7 and 2.6 times the measured."}, "notes": ["BoltzTraP2 interpolated the bands from 5220 irreducible k-points. The sums over the Fermi surface are at 300 K, without spin–orbit coupling. The plasma frequency is Drude's, unscreened. All electrons are taken to have one mean free path λ, which isn't calculated. Correlations that make electrons heavier are left out."], "values": {"plasma_frequency_eV": 7.36, "rms_fermi_velocity_1e5_m_per_s": 10.3, "resistivity_times_mean_free_path_1e-16_ohm_m2": 9.76, "lowest_plasma_frequency_eV": 6.98, "highest_plasma_frequency_eV": 7.55, "resistivity_times_mean_free_path_along_best_axis_1e-16_ohm_m2": 9.12, "resistivity_times_mean_free_path_along_worst_axis_1e-16_ohm_m2": 11.4}, "structure": {"cell": {"a": 3.197, "c": 16.785}, "sites": [["Mg", "1a", 0, 0, 0], ["Mg", "2g", 0, 0, 0.2073], ["Mg", "2g", 0, 0, 0.4147], ["Ni", "1d", 0.5, 0.5, 0.5], ["Ag", "2h", 0.5, 0.5, 0.1031], ["Ag", "2h", 0.5, 0.5, 0.3122]], "relaxed_in": "r²SCAN", "starting_structure": "a calculated one from the Alexandria database"}, "ground_state": {"method": "r²SCAN", "program": "dft", "energy_above_hull_meV_per_atom": 24, "magnetic_order": "none"}, "notes_on_the_results": {"notes": ["The plasma frequency is 7.55 eV in the ab plane and 6.98 along c, with a root mean square of 7.36. On their own k-mesh, these sums have 0.34 states per eV and atom at the Fermi level.", "The resistivity times λ is 9.12 × 10⁻¹⁶ Ω m² in the ab plane and 11.4 along c, with a harmonic mean of 9.76."]}, "run_times": {"this_property": ["r²SCAN single point with band energies (10 atoms, 288 k-points, bands at 57 k-points): 18 s on 4 vCPUs (AMD EPYC).", "r²SCAN single point with band energies, 15 runs (10 atoms, 288 k-points): from 10 s (bands at 144 k-points) to 27 s (bands at 998 k-points) on 16 vCPUs, summing to 4.9 min.", "BoltzTraP2, band interpolation and Boltzmann transport, 5 runs (10 atoms, 8 bands): from 12 s (308 irreducible k-points) to 37 s (1,995 irreducible k-points) on 4 vCPUs (AMD EPYC), summing to 99 s.", "BoltzTraP2, band interpolation and Boltzmann transport (10 atoms, 8 bands, 5,220 irreducible k-points): 2.5 min on 32 vCPUs (AMD EPYC).", "Together these used 2.8 vCPU-hours."]}}